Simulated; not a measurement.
{"formula": "Mn2InTaO6", "space_group": "R3", "property": "lattice thermal conductivity", "of": {"temperature_K": 600}, "method": {"name": "the phonons' Boltzmann equation with three-phonon, four-phonon and isotope scattering but none by spins, and wave-like tunnelling between branches, on forces from r²SCAN+U", "program": "The DFT code, phono3py 4.13 and FourPhonon 1.3, with our own scripts for the force constants", "known_error": "In our test of r²SCAN near 300 K on 7 crystals with such strongly damped phonons, it was typically a factor of 1.4 from the measured value, and mostly too low. None of those was a metal or a magnet, or held hydrogen."}, "notes": ["The crystal is taken as perfectly ordered, and any mixing of its elements on one kind of site, as in a solid solution, would usually lower the conductivity, and greatly if their masses differ widely.", "The conductivity is a mean over directions, for the perfect lattice as it is at 0 K, whether or not that survives to this temperature.", "The force constants were fitted to the forces in 142 randomly displaced supercells, with Born charges found by perturbation theory with PBEsol+U, on the crystal as relaxed in that, with a U of 3.9 eV on Mn.", "The forces are those of the ferrimagnetic state that was calculated, at 0 K. Heat that the spins carry is left out, and so is their scattering of phonons. That scattering would lower the lattice's part, above all where the spins are disordered. In our test at 300 K, MnF₂, MnO and MnTe, and NiO and Fe₂O₃ with a U, came out at 0.7 to 1.4 times their measured conductivities, but Cr₂O₃ at 3.4 times.", "The strongest bonds set the cubic forces' share, which says little of a loosely held atom.", "The carriers' medians are weighted by the heat that each mode carries, and that of the free path needn't be the product of the other two. These medians follow whichever modes still carry the heat, so more scattering can raise them.", "Branches are counted from the lowest at each wavevector.", "The phonons' mesh has 1,089 wavevectors, and a listed mode's share of the heat is that of all its equivalent wavevectors together. The modes nearest Γ also stand for the longer waves that the mesh misses, so their shares, and those of the lowest frequencies, depend on the mesh.", "Tunnelling between branches is in the conductivity, and is left out of the shares of the heat and of the medians.", "An element's sites are numbered in the order in which the structure lists them.", "The heat capacity and the diffusivity too are the vibrations' alone.", "Wavevectors q are in the reciprocal axes of the conventional cell.", "The values leave out spin–orbit coupling.", "The remaining notes are on the crystal's structure and ground state.", "In our tests on oxides of divalent Mn or Ni, the gap in r²SCAN with a U was mostly too narrow, by up to 1.8 eV.", "r²SCAN+U can choose the wrong magnetic order, or give one to a crystal that really has none."], "caution": "Some of these results are doubtful; see the notes after them.", "values": {"conductivity_W_per_m_K": 2.8, "conductivity_by_axis_W_per_m_K": {"a": 2.9, "b": 2.9, "c": 2.8}, "isotopically_pure_conductivity_W_per_m_K": 2.8, "conductivity_in_100_nm_grains_W_per_m_K": 2.3, "conductivity_by_axis_within_one_100_nm_grain_W_per_m_K": {"a": 2.3, "b": 2.3, "c": 2.2}, "frequency_below_which_heat_is_carried_in_100_nm_grains_cm-1": {"50%": 64, "90%": 193}, "percent_of_heat_by_the_lowest_three_branches_in_100_nm_grains": 78, "lattice_thermal_diffusivity_mm2_per_s": 0.87, "isochoric_heat_capacity_MJ_per_m3_K": 3.26, "heat_carriers": {"median_free_path_nm": 25, "median_speed_km_per_s": 3.0, "median_lifetime_ps": 6.1, "percent_of_heat_capacity_that_carries_half_the_heat": 0.34}, "frequency_below_which_heat_is_carried_cm-1": {"50%": 55, "90%": 156}, "percent_of_heat_by_frequency_cm-1": {"0 to 50": 46, "50 to 100": 36, "100 to 150": 7, "150 to 200": 4, "200 to 250": 2, "250 to 300": 2, "over 300": 3}, "percent_of_heat_by_branch": {"1": 23, "2": 29, "3": 32, "4": 2, "5": 2, "6": 2, "7 to 30": 11}, "modes_that_carry_the_most_heat": [{"branch": 3, "at": "q = (1/11, 0, 0)", "equivalent_wavevectors": 6, "frequency_cm-1": 42, "speed_km_per_s": 6.3, "lifetime_ps": 18, "percent_of_heat": 9.8}, {"branch": 3, "at": "q = (0, 0, 1/3)", "equivalent_wavevectors": 2, "frequency_cm-1": 45, "speed_km_per_s": 5.6, "lifetime_ps": 25, "percent_of_heat": 5.2}, {"branch": 2, "at": "q = (1/11, 0, 0)", "equivalent_wavevectors": 6, "frequency_cm-1": 22, "speed_km_per_s": 3.3, "lifetime_ps": 25, "percent_of_heat": 3.9}, {"branch": 1, "at": "q = (1/11, 0, 0)", "equivalent_wavevectors": 6, "frequency_cm-1": 19, "speed_km_per_s": 3.0, "lifetime_ps": 30, "percent_of_heat": 3.8}, {"branch": 2, "at": "q = (1/11, 0, 1/3)", "equivalent_wavevectors": 6, "frequency_cm-1": 32, "speed_km_per_s": 3.0, "lifetime_ps": 29, "percent_of_heat": 3.7}, {"branch": 1, "at": "q = (0, 1/11, 1/3)", "equivalent_wavevectors": 6, "frequency_cm-1": 31, "speed_km_per_s": 3.0, "lifetime_ps": 24, "percent_of_heat": 3.1}, {"branch": 3, "at": "q = (1/11, 0, 1/3)", "equivalent_wavevectors": 6, "frequency_cm-1": 61, "speed_km_per_s": 5.7, "lifetime_ps": 6.4, "percent_of_heat": 3.0}, {"branch": 3, "at": "q = (0, 1/11, 1/3)", "equivalent_wavevectors": 6, "frequency_cm-1": 61, "speed_km_per_s": 5.7, "lifetime_ps": 6.2, "percent_of_heat": 3.0}], "heat_capacity_weighted_anharmonic_linewidth_percent_of_frequency": 6.8, "cubic_forces_at_classical_thermal_displacements_percent_of_harmonic": 23, "four_phonon_percent_of_heat_carrying_phonons_scattering": 14, "tunnelling_percent_of_conductivity": 24}, "structure": {"cell": {"a": 5.389, "c": 14.215}, "sites": [["Mn", "3a", 0, 0, 0], ["Mn", "3a", 0, 0, 0.4966], ["In", "3a", 0, 0, 0.7178], ["Ta", "3a", 0, 0, 0.2148], ["O", "9b", 0.0001, 0.3727, 0.9484], ["O", "9b", 0.0539, 0.6829, 0.7868]], "relaxed_in": "r²SCAN+U (U = 1.7 eV on Mn)", "starting_structure": "a calculated one from the Alexandria database"}, "ground_state": {"method": "r²SCAN+U", "program": "dft", "energy_above_hull_meV_per_atom": 21, "magnetic_order": "ferrimagnetic"}, "notes_on_the_results": {"notes": ["The conductivity would be 13% higher without four-phonon scattering, and unchanged in the relaxation-time approximation.", "Our own correction for the longest sound waves, which phono3py's mesh samples poorly, gives 13% of the conductivity.", "The grains' walls are taken to scatter every phonon. The conductivity in grains includes 0.69 W/(m K) of tunnelling, which was calculated again with the walls' scattering added to the modes' widths. The values by axis within one grain include tunnelling.", "Tunnelling isn't calculated again for the mean values without four-phonon scattering and with one isotope of each element, but is held at 0.69 W/(m K).", "By the fitted force constants, the lowest optical mode at Γ is 119 cm⁻¹, moving the atoms mostly along c, with 71% of its kinetic energy on Mn (63% on Mn2) and 19% on Ta; and the lowest mode of the waves that double the cell, at q = (0, 1/2, 1), is 79 cm⁻¹, with 45% of its kinetic energy on Ta, 26% on Mn (16% on Mn2 and 11% on Mn1), 17% on In and 12% on O. A mode can be low because its atoms are heavy, so these shares needn't show which atom is held most loosely.", "At 600 K its phonons are strongly damped. Heat then also shifts their frequencies, which is left out, and can change the value by a third or more.", "A separate calculation of its harmonic spectrum, by frozen waves, found no imaginary mode at its own wavevectors."]}, "run_times": {"this_property": ["Drawing of randomly displaced supercells: 2 s on 4 vCPUs (AMD EPYC).", "r²SCAN+U single point, 110 runs (spin-polarised): from 10 s (30 atoms, 18 k-points) to 19 s (50 atoms, 9 k-points) on 16 vCPUs (AMD EPYC), summing to 25 min.", "r²SCAN+U single point, 36 runs (30 atoms, spin-polarised): from 16 s (9 k-points) to 26 s (12 k-points) on 4 vCPUs (AMD EPYC), summing to 13 min.", "PBEsol+U single point, 2 runs (10 atoms, spin-polarised): 8 s (98 k-points) and 17 s (7×7×7 k-mesh) on 4 vCPUs (AMD EPYC).", "PBEsol+U relaxation (10 atoms, 98 k-points, spin-polarised, 6 steps): 18 s on 4 vCPUs (AMD EPYC).", "PBEsol+U single point with band energies (10 atoms, 7×7×7 k-mesh, bands at 92 k-points, spin-polarised): 14 s on 16 vCPUs (AMD EPYC).", "PBEsol+U single point with band energies, 2 runs (10 atoms, 7×7×7 k-mesh, spin-polarised): 17 s (bands at 10 k-points) and 17 s (bands at 7 k-points) on 4 vCPUs (AMD EPYC).", "PBEsol+U DFPT permittivity and Born charges with their ground state (10 atoms, 5×5×5 k-mesh, further k-points of its own for the field's response, spin-polarised): 21 s on 16 vCPUs (AMD EPYC).", "phono3py and FourPhonon, phonon Boltzmann transport with three-phonon scattering and randomly sampled four-phonon processes, after a fit of force constants to given forces (10 atoms, 1,089 three-phonon q-points): 3.9 min on 16 vCPUs (Intel Xeon).", "Together these used 8.7 vCPU-hours."]}}